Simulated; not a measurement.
{"formula": "SrAl2O4", "space_group": "Ama2", "property": "Seebeck coefficient against doping and temperature", "of": {"carriers": "electrons"}, "method": {"name": "Boltzmann equation at a constant relaxation time, on HSE06's bands with spin–orbit coupling, as our own script fitted them to its levels and r²SCAN's", "program": "The DFT code and BoltzTraP2 26.3.1", "known_error": "In our only tests with gaps over 1 eV in r²SCAN, on three oxides and TiCoSb, whose gaps reach 2.2 eV, it fell short of all 14 measured coefficients, typically by a third. Our checks add no k-points between the lines that a note describes, so a value can occasionally be off by several times what they show, above all where many bands cross near an edge, as in a supercell."}, "notes": ["Each mass is that of one parabolic band with as many electrons and the same conductivity or Seebeck coefficient.", "The values without an axis are for grains of all orientations side by side.", "While one sign of carrier conducts, the coefficient depends on how the relaxation time changes with energy, and not on its length. The second set of values has scattering in proportion to the density of states, which in doped crystals missed measurements by more, nearly always falling short, and sometimes had the wrong sign.", "The highest power factor is sought among the dopings of 10¹⁷ to 10²¹ per cm³ that give the coefficient the carriers' own sign, and leave the Fermi level within 0.5 eV of the gap.", "Doping only moves the Fermi level in the static crystal's bands, which is crude at 10²¹ per cm³. Phonon drag and polarons are left out, and whether the crystal can be so doped or so heated isn't calculated.", "The remaining notes are on the crystal's structure and ground state.", "The gap in r²SCAN is typically 20 to 30% too narrow, by our tests."], "caution": "The crystal's structure or ground state is in some doubt; see the notes after the results.", "structure": {"cell": {"a": 8.49, "b": 8.859, "c": 5.127}, "sites": [["Sr", "4b", 0.25, 0.0043, 0], ["Al", "8c", 0.054, 0.1744, 0.4664], ["O", "4a", 0, 0, 0.3334], ["O", "4b", 0.25, 0.2033, 0.3744], ["O", "8c", 0.0449, 0.1774, 0.8085]], "relaxed_in": "r²SCAN", "starting_structure": "a calculated one from the Open Quantum Materials Database"}, "values": {"net_doping_per_cm3": [1e+18, 1e+19, 1e+20, 1e+21], "seebeck_coefficient_microvolt_per_K": {"300 K": [-390, -201, -62, null], "600 K": [-480, -285, -114, null], "900 K": [-534, -337, -155, null]}, "seebeck_coefficient_with_scattering_by_density_of_states_microvolt_per_K": {"300 K": [-346, -161, -40, null], "600 K": [-433, -240, -79, null], "900 K": [-485, -289, -113, null]}, "seebeck_coefficient_by_axis_microvolt_per_K": {"a": {"300 K": [-390, null, -62, null], "600 K": [-480, -285, -114, null], "900 K": [-533, -337, -155, null]}, "b": {"300 K": [-390, -200, -62, null], "600 K": [-480, -285, -114, null], "900 K": [-533, -337, -155, null]}, "c": {"300 K": [null, -201, -62, null], "600 K": [-481, -286, -115, null], "900 K": [-534, -338, -156, null]}}, "conductivity_over_relaxation_time_1e18_per_ohm_m_s": {"300 K": [0.062, 0.62, 5.9, null], "600 K": [0.06, 0.6, 5.8, null], "900 K": [0.059, 0.59, 5.7, null]}, "conductivity_over_relaxation_time_by_axis_1e18_per_ohm_m_s": {"a": {"300 K": [0.061, null, 5.8, null], "600 K": [0.06, 0.59, 5.7, null], "900 K": [0.058, 0.58, 5.6, null]}, "b": {"300 K": [0.06, 0.6, 5.7, null], "600 K": [0.059, 0.58, 5.6, null], "900 K": [0.057, 0.57, 5.5, null]}, "c": {"300 K": [null, 0.64, 6.1, null], "600 K": [0.063, 0.63, 6.1, null], "900 K": [0.061, 0.61, 5.9, null]}}, "fermi_level_above_the_conduction_band_bottom_eV": {"300 K": [-0.05, 0.02, 0.17, null], "600 K": [-0.16, -0.03, 0.15, null], "900 K": [-0.29, -0.1, 0.13, null]}, "conductivity_mass_in_electron_masses": {"300 K": [0.46, 0.46, 0.48, null], "600 K": [0.47, 0.47, 0.48, null], "900 K": [0.48, 0.48, 0.49, null]}, "seebeck_mass_in_electron_masses": {"300 K": [0.45, 0.45, 0.46, null], "600 K": [0.45, 0.45, 0.46, null], "900 K": [0.46, 0.46, 0.46, null]}, "highest_power_factor_over_relaxation_time_1e10_W_per_m_K2_s": {"300 K": 2.8, "600 K": 7.7, "900 K": 14}, "doping_at_that_power_factor_per_cm3": {"300 K": 3e+19, "600 K": 7e+19, "900 K": 1e+20}, "seebeck_coefficient_at_that_power_factor_microvolt_per_K": {"300 K": -135, "600 K": -134, "900 K": -135}, "gap_of_these_bands_eV": 5.56}, "ground_state": {"method": "r²SCAN", "program": "dft", "energy_above_hull_meV_per_atom": 15, "magnetic_order": "none"}, "notes_on_the_results": {"notes": ["The bands are r²SCAN's, corrected by a fit to HSE06's own levels at 55 k-points. Near the edges the fit misses a point that is left out of it by about 1 meV, on average.", "The bands have a gap of 5.56 eV, against a gap of 4.51 eV in r²SCAN with spin–orbit coupling.", "Within 0.3 eV of their bottom, the conduction bands have minima at Γ (one valley).", "The sums count the calculated bands' states within 1.2 eV of the band edges, with BoltzTraP2's limit on the Fermi function's argument (fd._FD_XMAX) set to 60. For the second set, our script finds the mean squared velocity at each energy in bins of 0.005 meV, on up to eight randomly shifted k-meshes.", "BoltzTraP2 interpolated the bands from 498 k-points that symmetry leaves distinct, and misses further points near the edges by about 1 meV. The crystal's lattice planes lie up to 8.5 Å apart, so each k-point near a band edge was put on a line of 12 across the zone, at right angles to those planes. As a check, the sums were repeated with lines of half as many, and with a Fourier series that is smoother from one line to the next, each time with other random shifts. That changes the given tables of Seebeck coefficients and conductivities by 5% or less, with a coefficient's size taken as at least 86 μV/K and at most 500. Any that it changes by over 5%, or doesn't give, is null, as is an axis's coefficient wherever its conductivity is. So is any mass or power factor that rests on one, or itself changes by over 10%, or whose best doping isn't settled.", "A Seebeck coefficient is also null where the Fermi level would lie over 0.5 eV beyond the gap, which wasn't calculated.", "The remaining notes are on the crystal's structure and ground state.", "The crystal lies 15 meV per atom above another structure of this formula, a measured one (COD 2002284) in space group P2_1."]}, "run_times": {"this_property": ["r²SCAN+SOC single point with band energies, 5 runs (14 atoms, 48 k-points): from 9 s (bands at 10 k-points) to 55 s (bands at 116 k-points) on 16 vCPUs, summing to 1.7 min.", "Gaussian-process model of a hybrid's correction to the bands, 3 runs: 2 s each on 4 vCPUs (AMD EPYC), summing to 6 s.", "HSE06+SOC single point with band energies, 2 runs (14 atoms, 24 k-points, light settings): 1.8 min (bands at 20 k-points) and 2.0 min (bands at 25 k-points) on 16 vCPUs (AMD EPYC).", "r²SCAN+SOC single point with band energies, 2 runs (14 atoms, 48 k-points, bands at 173 k-points): 86 s to 1.8 min each on 16 vCPUs (Intel Xeon).", "BoltzTraP2, band interpolation and Boltzmann transport, 3 runs (14 atoms, 20 bands): from 22 s to 25 s (both of those: 498 irreducible k-points) on 4 vCPUs (AMD EPYC), summing to 71 s.", "BoltzTraP2, band interpolation and search for valleys (14 atoms, 20 bands, 158 irreducible k-points): 3 s on 4 vCPUs (AMD EPYC).", "Together these used 2.4 vCPU-hours."]}}